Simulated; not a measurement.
{"formula": "AlN", "space_group": "P4_2/mnm", "property": "surface energy and band edges", "of": {"face": "(1 0 0)", "termination": "AlN, with AlN at 0.73 Å beneath it as cut"}, "method": {"name": "r²SCAN on a slab, with HSE06 for the band edges that are marked so", "program": "dft", "known_error": "In our tests on ten faces, ionisation energies were on average 0.4 eV off in HSE06 and 0.8 in r²SCAN, and up to 1.1 and 1.7 too low (MgO), and seven faces' affinities 0.3 and 0.4 eV off on average, and up to 0.9 and 1.2; the surface energy is untested."}, "notes": ["The band edges are the crystal's own, and leave out the face's states in the gap.", "The cut breaks 12.2 Al–N (1.91 Å) bonds per nm², for the two new faces together.", "The slab is bare and stoichiometric. A learned potential (PET-OMat) chose its cut and starting positions, from which r²SCAN relaxed it, with its middle held. A reconstruction may have been missed.", "The remaining notes are on the crystal's structure and ground state.", "The gap in r²SCAN is typically 20 to 30% too narrow, by our tests."], "caution": "The crystal's structure or ground state is in some doubt; see the notes after the results.", "values": {"surface_energy_J_per_m2": 1.74, "ionisation_energy_eV": 6.12, "electron_affinity_eV": 1.64, "ionisation_energy_hse06_eV": 6.63, "electron_affinity_hse06_eV": 1.43, "gap_at_face_eV": 3.78, "filled_surface_states_above_valence_top_eV": 0.34, "empty_surface_states_below_conduction_bottom_eV": 0.36, "tensile_surface_stress_averaged_over_directions_N_per_m": -2.6, "outer_atoms_move_out_from_slab_middle_A": {"N": -0.15, "Al": -0.36}}, "measured": ["Measured on AlN (wurtzite, P63mc): electron affinity 1.9 eV (298 K).", "Measured on AlN (P63mc): electron affinity 1.9 eV.", "Measured on AlN (phase not stated): electron affinity 1.9 eV (clean surface, approximate).", "Measured on AlN (P63mc): ionisation energy 9.5 eV (air-exposed epitaxial film, unchanged after sputter and anneal, synchrotron ARUPS)."], "structure": {"cell": {"a": 5.286, "c": 3.1}, "sites": [["Al", "4f", 0.1768, 0.1768, 0], ["N", "4g", 0.1848, 0.8152, 0]], "relaxed_in": "r²SCAN", "starting_structure": "a calculated one from the Open Quantum Materials Database", "slab": {"atoms": 32, "thickness_A": 21.1, "surface_cell": {"a": 3.1, "b": 5.29, "gamma": 90.0}}}, "ground_state": {"method": "r²SCAN", "program": "dft", "energy_above_hull_meV_per_atom": 33, "magnetic_order": "none"}, "notes_on_the_results": {"notes": ["The remaining notes are on the crystal's structure and ground state.", "The crystal lies 33 meV per atom above another structure of this formula, a measured one (COD 9008860) in space group P6_3mc."]}, "run_times": {"this_property": ["The learned potential PET-OMat, first guess at the structure, which DFT may not use (8 atoms): 6 s on 4 vCPUs (AMD EPYC).", "The learned potential PET-OMat, screening and relaxations of candidate slabs, 3 runs (at most 128 atoms): from 51 s (1 face) to 6.6 min (12 faces) on 16 vCPUs (AMD EPYC), summing to 9.6 min.", "r²SCAN relaxation in a fixed cell, 6 runs (cell with vacuum): from 8 s (32 atoms, 16 k-points, 4 steps) to 20 s (32 atoms, 24 k-points, 4 steps) on 16 vCPUs (Intel Xeon), summing to 83 s.", "r²SCAN single point, 11 runs: from 4 s (8 atoms, 140 k-points) to 80 s (48 atoms, 16 k-points, cell with vacuum) on 4 vCPUs (Intel Xeon), summing to 5.3 min.", "r²SCAN single point (40 atoms, 21 k-points, cell with vacuum): 7 s on 16 vCPUs (Intel Xeon).", "r²SCAN single point with band energies, 3 runs (cell with vacuum): from 15 s (32 atoms, 28 k-points, bands at 37 k-points) to 27 s (48 atoms, 16 k-points, bands at 17 k-points) on 16 vCPUs (Intel Xeon), summing to 69 s.", "r²SCAN single point with band energies, 2 runs (8 atoms, bands at 1 k-point): 6 s (54 k-points) and 7 s (108 k-points) on 4 vCPUs (Intel Xeon).", "HSE06 single point with band energies (8 atoms, 54 k-points, bands at 1 k-point): 7 s on 16 vCPUs (AMD EPYC).", "HSE06 single point, 3 runs (cell with vacuum): from 14 s (24 atoms, 8 k-points) to 29 s (24 atoms, 12 k-points) on 16 vCPUs (Intel Xeon), summing to 59 s.", "Together these used 3.9 vCPU-hours.", "These runs were for 3 cuts of its faces together."]}}